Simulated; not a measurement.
{"formula": "Sc2GeP", "space_group": "R-3m", "property": "Bader charges", "method": {"name": "r²SCAN, with Bader's analysis of the density", "program": "our DFT code", "known_error": "In our tests on over 100 crystals, our DFT code's and VASP's mean charges of an element differed by 0.01 e in the median, and by about 0.3 e at most, in perchlorates, where our DFT code's match a calculation with all the electrons."}, "notes": ["A Bader charge is not an oxidation state: in a salt it's usually smaller, and in an alloy it also counts how the atoms share the space.", "Our own script averages the atoms' charges, and gives any maximum of the density on a bond between two like atoms of a non-metal or metalloid to those atoms.", "Electrons between the atoms, as in an electride, count as an atom's unless the density has a maximum there."], "values": {"mean_charges_e": {"Sc": 1.62, "Ge": -1.46, "P": -1.78}, "mean_basin_volumes_Å3": {"Sc": 11.2, "Ge": 30.0, "P": 26.8}}, "structure": {"cell": {"a": 3.683, "c": 20.203}, "sites": [["Sc", "6c", 0, 0, 0.2424], ["Ge", "3a", 0, 0, 0], ["P", "3b", 0, 0, 0.5]], "relaxed_in": "r²SCAN", "starting_structure": "a calculated one from the Alexandria database"}, "ground_state": {"method": "r²SCAN", "program": "our DFT code", "energy_above_hull_meV_per_atom": 108, "magnetic_order": "none"}, "notes_on_the_results": {"notes": ["The remaining notes are on the crystal's structure and ground state.", "Another structure of this formula, one from Alexandria in space group Cmcm, lies 103 meV per atom below the crystal."]}, "run_times": {"this_property": ["Our DFT code, r²SCAN single point with Bader charges (4 atoms, 2,916 k-points): 27 s on 4 vCPUs (Intel Xeon)."]}}